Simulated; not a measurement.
{"formula": "CoIrGa2", "space_group": "P4/mmm", "property": "relaxed structure and formation energy", "method": {"name": "r²SCAN", "program": "our DFT code", "known_error": "On magnetic metals in our tests, it missed measured formation enthalpies by 0.08 eV per atom and volumes by 2% on average. Its competing phases and elements may have used any of our builds. Put on one zero, their energies agreed within 0.13 meV per atom in nine of ten, but about one magnetic run in fifty ended in another state."}, "notes": ["A learned potential took the relaxation's first steps, and DFT finished it. No distortion of lower symmetry was looked for, except any that an order of spins or orbitals brings, so the crystal may be unstable against one.", "The values with spin–orbit coupling rest on a further run, with no atom moved and the spins started along c. All the others leave it out. In our tests on six compounds, our DFT code and VASP differed by 0.01 eV per atom on average in the coupling's effect on the formation energy.", "The hull is built from a list of measured and predicted phases of these elements, in the same method. Most of those were relaxed by a learned potential and then loosely by DFT, which in a few left the potential's cell as it was.", "In our tests the cohesive energies of 22 transition metals missed by 0.4 eV per atom on average, and a compound carries its elements' errors in proportion.", "The states at the Fermi level are averaged over about 0.1 eV.", "The formation energy is relative to ferromagnetic fcc Co (lower in r²SCAN than its usual form), fcc Ir and α-Ga.", "r²SCAN puts the magnetic metals Cr, Fe and Co too low in energy beside many of their compounds, so one that has been made can seem unstable, most of all where that element is among its competing phases. In our tests, the formation energies of CoSb, Co₂P, Zr₂Co, HfCo₂, FeGe, FeSi and Cr₃Si lay about 0.1 to 0.2 eV per atom above measured ones, but those of Pt's alloys with Cr or Fe (CrPt₃, FePt, FePt₃ and Fe₃Pt) lay about as far below.", "r²SCAN can give a metal moments that are too large, or that the real one lacks, and can choose the wrong order."], "values": {"formation_energy_eV_per_atom": -0.299, "energy_above_hull_meV_per_atom": 78, "cohesive_energy_eV_per_atom": 4.68, "band_gap_eV": 0.0, "states_at_fermi_level_per_eV_per_atom": 0.2, "unenhanced_sommerfeld_coefficient_mJ_per_K2_per_mol_of_atoms": 0.47, "density_g_per_cm3": 12.41, "volume_Å3_per_atom": 13.07, "magnetic_order": "antiferromagnetic", "kind_of_order_is_decided_in_this_method": true, "net_moment_μB_per_formula_unit": 0.0, "formation_energy_with_spin_orbit_eV_per_atom": -0.284, "band_gap_with_spin_orbit_eV": 0.0, "states_at_fermi_level_with_spin_orbit_per_eV_per_atom": 0.21, "dimensions_of_bonding": 3, "is_polar": false, "nearest_neighbours_Å": {"Co–Ga": 2.57, "Ir–Ga": 2.57}, "neighbours": {"Co": "8 Ga at 2.57 Å, 2 Co at 2.93 Å and 4 Ir at 2.99 Å", "Ir": "8 Ga at 2.57 Å, 2 Ir at 2.93 Å and 4 Co at 2.99 Å", "Ga": "4 Co at 2.57 Å, 4 Ir at 2.57 Å and 6 Ga (2 at 2.93 and 4 at 2.99 Å)"}, "lowest_mixture_of_other_formulas": [{"formula": "Ir3Ga5", "space_group": "P-4n2", "share_of_atoms": 0.667, "formation_energy_eV_per_atom": -0.517, "structure_is_from": "the Materials Project"}, {"formula": "CoGa", "space_group": "Pm-3m", "share_of_atoms": 0.167, "formation_energy_eV_per_atom": -0.189, "structure_is_from": "the Materials Project"}, {"formula": "Co", "share_of_atoms": 0.167}], "energy_above_that_mixture_meV_per_atom": 78}, "structure": {"cell": {"a": 4.226, "c": 2.927}, "sites": [["Co", "1a", 0, 0, 0], ["Ir", "1c", 0.5, 0.5, 0], ["Ga", "2e", 0, 0.5, 0.5]], "relaxed_in": "r²SCAN", "before_relaxation": {"source": "a calculated one from the Alexandria database", "space_group": "P4/mmm", "cell": {"a": 4.236, "c": 2.972}, "sites": [["Co", "1a", 0, 0, 0], ["Ir", "1c", 0.5, 0.5, 0], ["Ga", "2e", 0, 0.5, 0.5]]}}, "notes_on_the_results": {"notes": ["Another structure of this formula, one from the Materials Project in space group Fm-3m, lies 45 meV per atom below the crystal. That structure has a formation energy of −0.343 eV per atom and 13.0 Å³ per atom, and is listed with 4 atoms in its primitive cell. On its own mesh of k-points, that structure's gap is zero in r²SCAN.", "Its electrons could fill whole bands, but these overlap the next by at least 1.55 eV."]}, "run_times": {"relaxation_and_ground_state": ["The learned potential PET-OMat, first guess at the structure, which DFT may not use (4 atoms): 7 s on 4 vCPUs (AMD EPYC).", "Our DFT code, r²SCAN single point, 12 runs: from 3 s (4 atoms, 160 k-points, spin-polarised) to 12 s (8 atoms, 864 k-points, spin-polarised) on 4 vCPUs (AMD EPYC), summing to 85 s.", "Our DFT code, r²SCAN single point, 3 runs (16 atoms, spin-polarised, light settings): from 7 s (245 k-points) to 8 s (256 k-points) on 16 vCPUs (AMD EPYC), summing to 22 s.", "Our DFT code, r²SCAN relaxation (4 atoms, 686 k-points, spin-polarised, 6 steps): 7 s on 4 vCPUs (AMD EPYC).", "Our DFT code, r²SCAN relaxation, 2 runs (spin-polarised, 5 steps): 9 s (4 atoms, 3,872 k-points) and 18 s (8 atoms, 8×8×8 k-mesh) on 16 vCPUs.", "Our DFT code, r²SCAN single point with band energies (8 atoms, 864 k-points, bands at 197 k-points, spin-polarised): 9 s on 16 vCPUs (AMD EPYC).", "Our DFT code, r²SCAN single point with density of states (8 atoms, 6×6×6 k-mesh, 12×12×12 k-mesh for the density of states, spin-polarised): 6 s on 16 vCPUs (AMD EPYC).", "Our DFT code, r²SCAN+SOC single point with density of states (8 atoms, 6×6×6 k-mesh, 12×12×12 k-mesh for the density of states): 33 s on 16 vCPUs (Intel Xeon).", "Together these used 32 vCPU-minutes."]}}